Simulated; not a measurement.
{"formula": "Ti5Mo2Rh", "space_group": "Pbam", "property": "magnetic ground state among collinear orders", "method": {"name": "r²SCAN", "program": "dft", "known_error": "On metals with no moment on V to Ni or in an f shell in our tests, it told rightly whether a magnet has a net moment or is an antiferromagnet in 4 of 7, gave moments to 7 of 18 that have no magnetic order, and made weak magnets' moments several times too large. Its competing phases and elements may have used any of our builds. Put on one zero, their energies agreed within 0.13 meV per atom in nine of ten, but about one magnetic run in fifty ended in another state."}, "notes": ["The moments are spins alone, and a site's is that within a sphere whose radius is about 0.4 of its atom's shortest bond.", "A label such as Ti1 counts that element's sites, in the structure's order.", "The polarisation is averaged over about 0.1 eV.", "r²SCAN can give a metal moments that are too large, or that the real one lacks, and can choose the wrong order."], "caution": "Some of these results are doubtful; see the notes after them.", "structure": {"cell": {"a": 5.347, "b": 10.569, "c": 4.493}, "sites": [["Ti", "2a", 0, 0, 0], ["Ti", "4g", 0.1315, 0.2614, 0], ["Ti", "4h", 0.167, 0.6111, 0.5], ["Mo", "4h", 0.1569, 0.8651, 0.5], ["Rh", "2c", 0, 0.5, 0]], "relaxed_in": "r²SCAN", "starting_structure": "a calculated one from the Alexandria database"}, "values": {"magnetic_order": "ferromagnetic", "kind_of_order_is_decided_in_this_method": true, "net_moment_μB_per_formula_unit": 1.14, "magnetisation_T": 0.1, "site_moments_μB": {"Ti1": 0.12, "Ti2": 0.38, "Ti3": 0.09, "Mo": -0.08, "Rh": -0.06}, "spin_polarisation_at_fermi_level_percent": 32, "list_of_orders": [{"order": "parallel spins", "energy_meV_per_magnetic_atom": 0}, {"order": "spins opposed in all of the Ti2–Ti2 pairs at 4.49 Å, 9/10 at 5.23 Å and none at 5.35 Å", "energy_meV_per_magnetic_atom": 5.0}, {"order": "spins opposed in all of the Ti2–Ti2 pairs at 4.49 Å, all at 5.23 Å and none at 5.35 Å", "energy_meV_per_magnetic_atom": 5.5}, {"order": "spins opposed in all of the Ti2–Ti2 pairs at 4.49 Å, 4/5 at 5.23 Å and none at 5.35 Å", "energy_meV_per_magnetic_atom": 5.5}]}, "ground_state": {"method": "r²SCAN", "program": "dft", "energy_above_hull_meV_per_atom": 33}, "notes_on_the_results": {"notes": ["By their coarse meshes of k-points, the list's energies can be several meV off.", "This is the lowest state found from 15 collinear starts. The list's distances and energies, per magnetic atom, are from rougher runs with fewer k-points, on the structure relaxed from parallel spins. With the full k-points, and relaxed only where that promised a gain, the best other state (spins opposed in all of the pairs at 4.49 Å, 4/5 at 5.23 Å and none at 5.35 Å) lies 5.3 meV per magnetic atom higher. The list leaves out further states, from +6.6 up. The atoms that count as magnetic here are 2/5 of the Ti."]}}